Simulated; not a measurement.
{"formula": "InHf3F15", "space_group": "R-3c", "property": "band gap", "method": {"name": "HSE06, without phonons or spin–orbit coupling, but for the values that name the coupling", "program": "dft"}, "notes": ["The change that spin–orbit coupling makes to the gap is from HSE06 made self-consistent with it."], "values": {"band_gap_eV": 8.55, "gap_type": "direct", "valence_top_at": "Γ", "conduction_bottom_at": "Γ", "least_direct_gap_eV": 8.55, "band_gap_with_spin_orbit_eV": 8.55, "least_direct_gap_with_spin_orbit_eV": 8.55}, "structure": {"cell": {"a": 12.065, "c": 11.078}, "sites": [["In", "6a", 0, 0, 0.25], ["Hf", "18e", 0.4302, 0, 0.25], ["F", "18e", 0.7125, 0, 0.25], ["F", "36f", 0.0505, 0.4746, 0.6239], ["F", "36f", 0.0764, 0.1594, 0.1382]], "relaxed_in": "r²SCAN", "starting_structure": "a guess, made by putting other elements into another crystal's structure, and relaxing or resizing it with learned potentials"}, "ground_state": {"method": "r²SCAN", "program": "dft", "energy_above_hull_meV_per_atom": 0, "band_gap_eV": 7.04, "band_gap_with_spin_orbit_eV": 7.03, "magnetic_order": "none"}, "notes_on_the_results": {"on_the_method": {"known_error": "In our tests on 19 halides to which it gave over 6 eV, HSE06 was 2 eV narrower than the measured gap on average."}}, "run_times": {"this_property": ["HSE06 single point with band energies (38 atoms, 3×3×3 k-mesh, bands at 3 k-points): 50 s on 32 vCPUs (AMD EPYC).", "HSE06 single point (38 atoms, 3×3×3 k-mesh): 34 s on 16 vCPUs (AMD EPYC).", "HSE06+SOC single point (38 atoms, 3×3×3 k-mesh): 3.3 min on 32 vCPUs (AMD EPYC).", "Together these used 2.3 vCPU-hours."]}}